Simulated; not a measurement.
{"molecule": "Ga(O2CH)", "what": "The cross section and rate for the ionisation of (formato)gallium by electrons, with its polarisability, in the gas", "formula": "CHGaO2", "ligands": {"O2CH": "formato"}, "about": "Each species is calculated as one molecule in vacuum, in its lowest form found. Molecules are chosen to fill series, and some have never been made.", "series": ["The ions of M(O2CH), in the gas", "The ions of GaX, in the gas", "The ions of GaMeₙ(O2CH), in the gas", "The ions of Ga(O2CH)ₙ, in the gas"], "method": {"structure": "The lowest form found of the neutral, a singlet, from starts that the learned potential OrbMol-v2 proposed. It was relaxed in ωB97X-D3(BJ), in PySCF.", "cross_section": "The binary-encounter-Bethe (BEB) model of Kim and Rudd (Phys. Rev. A 50, 3954), a formula with no fitted constant, on the binding and kinetic energies of Hartree–Fock orbitals from PySCF 2.15.1. Those are in def2-TZVP. The level with the largest share (97%) of the orbital that ωB97X-D3(BJ)'s ion lacks is moved to ωB97M-V's vertical ionisation energy, as is any that lies above that, and the others keep Hartree–Fock's energies, which are often too deep. The rates depend strongly on those levels, so they're rougher than the peak. It's the total over all the ions that a collision gives, but leaves out excitation followed by autoionisation. Orbitals of like energies are listed together. Atoms beyond Ne have that basis uncontracted, and SBKJC core potentials, after Huo and Kim (Chem. Phys. Lett. 319, 576). Ionisation from those cores is left out.", "on_G₀W₀'s_levels": "The same sum, on ωB97X-D3(BJ)'s orbitals in that basis, with their binding energies from PySCF's G₀W₀ (density-fitted, by analytic continuation), and with no level moved. Each estimates a band of the photoelectron spectrum, without spin–orbit coupling, though beyond about 20 eV a real band often breaks up into satellites. Levels that DFT puts deeper than 40 eV only keep DFT's energies, and are marked so. A level's make-up is Löwdin's, in the free atoms' orbitals.", "dipole_and_polarisability": "ωB97M-V without its VV10 term, in PySCF, with all electrons in x2c-TZVPPall and diffuse functions. The polarisability is the electronic part alone, from the dipole in small static fields."}, "checks_against_measurements": ["On 13 measured peak cross sections of main-group molecules (etchants, CO2 and halides of Si, Ga, Ge and Sn), BEB on Hartree–Fock's levels is off by a mean of 1.54 Å² (20.6%), and it misses the limits that were set beforehand (20% in values, 50% in their differences, and 85% of those with the right sign). Its mean signed error is -9.8%, and its largest is 3.71 Å². Its differences between related molecules are 38% off, and 10 of the 11 that are clearly not zero have the right sign. On those 13, BEB on G₀W₀'s levels is off by 22.7%, and misses the limits too. On 7 more (alcohols, oxides of nitrogen and C2H2), which are too few to judge, the two are off by 12.5% and 20.6%, or 16.1% and 19.5% with a rough value for SiMe4.", "The rates, and the cross sections away from the peak, aren't checked.", "On 240 measured photoelectron bands up to 20 eV, of 50 small closed-shell molecules with no metal (matched in order), G₀W₀ is off by a mean of 0.24 eV (1.6%) and at most 1.0 eV, which passes the limit of 3% that was set beforehand. On 58 measured first bands of closed shells, many with heavy atoms, G₀W₀ is off by a mean of 0.15 eV (1.3%) and at most 0.5 eV, which passes the limit of 3% that was set beforehand. Radicals' aren't checked.", "On 16 measured polarisabilities (of hydrides, halides, three metallocenes and OsO4), ωB97M-V is off by a mean of 0.31 Å³ (3.6%), which passes the limit of 6% that was set beforehand, as do its trends. It had no case like this one, so this counts as unchecked."], "vertical_ionisation_energy_eV": {"ωB97M-V": 9.58, "PBE0-D3(BJ)": 9.42, "r²SCAN-D4": 9.36, "B2GP-PLYP-D3(BJ)": 9.5, "CCSD(T)": 9.64}, "Hartree–Fock_orbitals_[binding_eV,kinetic_eV,electrons]": [[9.4, 30.2, 2, "moved to the ionisation energy"], [12.6, 61.2, 2], [13.1, 67.5, 2], [14.7, 43.2, 2], [16.8, 46.7, 2], [18.0, 63.2, 2], [19.3, 57.9, 2], [22.8, 48.1, 2], [32.0, 352.1, 10], [36.2, 79.9, 2], [39.5, 68.1, 2], [123.2, 166.7, 6], [179.3, 88.7, 2], [309.8, 436.1, 2], [559.5, 794.4, 4]], "BEB_cross_section_Å²": {"10 eV": 0.0617, "12 eV": 0.373, "15 eV": 1.0, "20 eV": 2.32, "30 eV": 4.48, "50 eV": 6.54, "70 eV": 7.22, "100 eV": 7.33, "200 eV": 6.3, "500 eV": 4.05, "1000 eV": 2.59}, "its_peak": {"eV": 90, "Å²": 7.36}, "BEB_rate_coefficient_for_Maxwellian_electrons_m³_per_s": {"kT = 2 eV": {"value": 1.9e-16, "with_the_methods'_highest_and_lowest_ionisation_energies": [1.8e-16, 2.1e-16]}, "kT = 3 eV": {"value": 1.4e-15, "with_the_methods'_highest_and_lowest_ionisation_energies": [1.4e-15, 1.5e-15]}, "kT = 5 eV": {"value": 8.8e-15, "with_the_methods'_highest_and_lowest_ionisation_energies": [8.7e-15, 9.3e-15]}, "kT = 10 eV": {"value": 4.6e-14, "with_the_methods'_highest_and_lowest_ionisation_energies": [4.6e-14, 4.7e-14]}}, "on_G₀W₀'s_levels": {"G₀W₀_levels_[binding_eV,kinetic_eV,electrons,make-up]": [[9.5, 39.4, 2, "46% Ga 4s, 31% O 2p"], [11.4, 66.7, 4, "98% O 2p"], [13.7, 38.5, 2, "44% Ga 4s, 35% O 2p"], [15.3, 46.9, 2, "60% O 2p, 36% C 2p"], [16.1, 65.6, 2, "72% O 2p"], [16.9, 61.9, 2, "60% O 2p"], [20.4, 47.1, 2, "24% C 2p, 23% O 2p"], [26.7, 353.8, 10, "100% Ga 3d"], [30.4, 79.7, 2, "67% O 2s, 27% C 2p"], [33.5, 68.2, 2, "53% O 2s, 24% C 2s"], [105.3, 165.6, 6, "100% Ga 3p", "DFT's"], [156.1, 87.9, 2, "100% Ga 3s", "DFT's"], [283.2, 435.5, 2, "99% C 1s", "DFT's"], [523.0, 793.8, 4, "100% O 1s", "DFT's"]], "BEB_cross_section_Å²": {"10 eV": 0.0617, "12 eV": 0.397, "15 eV": 1.2, "20 eV": 2.81, "30 eV": 5.24, "50 eV": 7.58, "70 eV": 8.31, "100 eV": 8.4, "200 eV": 7.2, "500 eV": 4.63, "1000 eV": 2.95}, "its_peak": {"eV": 88, "Å²": 8.44}, "BEB_rate_coefficient_for_Maxwellian_electrons_m³_per_s": {"kT = 2 eV": 2.1e-16, "kT = 3 eV": 1.6e-15, "kT = 5 eV": 1e-14, "kT = 10 eV": 5.4e-14}, "agreement": "Its first level, at 9.52 eV, is 1% below ωB97M-V's vertical ionisation energy. Its peak is 15% above that on Hartree–Fock's levels, and its rate at kT = 3 eV is 17% above theirs."}, "in_ωB97M-V": {"dipole_moment_D": 0.53, "mean_polarisability_Å³": 7.42}, "atoms_in_ωB97X-D3(BJ)_Å": "Ga 0.000 0.000 0.000; O -0.013 1.923 -0.971; C -0.477 1.370 -2.005; O -0.702 0.130 -2.033; H -0.689 1.980 -2.897", "run_times": ["ωB97X-D3(BJ) relaxations of a neutral species, with its vibrations, and its single points in four functionals and with spin–orbit coupling, and its ions at that structure, its Hartree–Fock orbitals and its dipole in small fields, in PySCF (5 atoms): 274 s on 4 vCPUs (AMD EPYC).", "ωB97X-D3(BJ) single points of a neutral and its cation, with the neutral's Hartree–Fock orbitals and G0W0 levels, in PySCF (5 atoms): 34 s on 4 vCPUs (AMD EPYC)."]}